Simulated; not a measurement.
{"formula": "Sc3ZnGa3", "space_group": "C2/m", "property": "plasma frequency and Fermi velocity", "method": {"name": "r²SCAN", "program": "The DFT code and BoltzTraP2 26.3.1", "known_error": "In our tests on 28 metals, its plasma frequencies missed the measured ones by 13% in the median and were mostly too high, most of all in the magnets Fe and FeSn, at 1.7 and 2.6 times the measured."}, "notes": ["BoltzTraP2 interpolated the bands from 1796 irreducible k-points. The sums over the Fermi surface are at 300 K, without spin–orbit coupling. The plasma frequency is Drude's, unscreened. All electrons are taken to have one mean free path λ, which isn't calculated. Correlations that make electrons heavier are left out.", "These are the figures of the magnetic order that is given, and can change much with that order."], "caution": "The crystal's structure or ground state is in some doubt; see the notes after the results.", "values": {"plasma_frequency_eV": 2.56, "rms_fermi_velocity_1e5_m_per_s": 3.21, "resistivity_times_mean_free_path_1e-16_ohm_m2": 25.7, "lowest_plasma_frequency_eV": 2.18, "highest_plasma_frequency_eV": 2.75, "resistivity_times_mean_free_path_along_best_axis_1e-16_ohm_m2": 22.7, "resistivity_times_mean_free_path_along_worst_axis_1e-16_ohm_m2": 34.0, "spin_polarisation_of_current_percent": 22}, "structure": {"cell": {"a": 10.138, "b": 4.14, "c": 13.315, "beta": 109.53}, "sites": [["Sc", "4i", 0.0317, 0, 0.3791], ["Sc", "4i", 0.1012, 0, 0.9216], ["Sc", "4i", 0.2357, 0, 0.2206], ["Zn", "4i", 0.2589, 0, 0.6076], ["Ga", "4i", 0.3715, 0, 0.4506], ["Ga", "4i", 0.3842, 0, 0.9258], ["Ga", "4i", 0.4755, 0, 0.7689]], "relaxed_in": "r²SCAN", "starting_structure": "a calculated one from the Alexandria database"}, "ground_state": {"method": "r²SCAN", "program": "dft", "energy_above_hull_meV_per_atom": 25, "magnetic_order": "ferromagnetic"}, "notes_on_the_results": {"notes": ["The plasma frequency is 2.75 eV along b, 2.71 at 14° from [10−1] and 2.18 at 2° from [101], with a root mean square of 2.56.", "The resistivity times λ is 22.7 × 10⁻¹⁶ Ω m² along b, 23.2 at 14° from [10−1] and 34.0 at 3° from [101], with a harmonic mean of 25.7.", "The mean plasma frequency is 2.00 eV for the majority spin and 1.60 eV for the minority spin, which add in squares. In these sums the two spins have 0.27 and 0.19 states per eV and atom, with root-mean-square velocities of 3.27 and 3.12 × 10⁵ m/s. With one relaxation time, the current's spin polarisation is 22%, in favour of the majority spin.", "The remaining notes are on the crystal's structure and ground state.", "DFT often gives a metal weak moments that the real one lacks, so this one's may not be real."]}, "run_times": {"this_property": ["r²SCAN single point with band energies, 8 runs (14 atoms, 400 k-points, spin-polarised): from 50 s (bands at 82 k-points) to 1.9 min (bands at 898 k-points) on 16 vCPUs (AMD EPYC), summing to 12 min.", "BoltzTraP2, band interpolation and Boltzmann transport, 4 runs (14 atoms): from 4 s (19 bands, 82 irreducible k-points) to 17 s (20 bands, 1,796 irreducible k-points) on 4 vCPUs (AMD EPYC), summing to 30 s.", "Together these used 3.2 vCPU-hours."]}}